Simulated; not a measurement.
{"subject": "Diffusion of one Ta adatom on Pt(100)", "series": ["Adatoms on Pt(100), in which the adatom changes", "Ta adatoms on metals' fcc (100) faces, in which the substrate's metal changes"], "substrate": "The cell has Pt₈₀ and one adatom, in 11.10 × 11.10 Å at 90°, and is 23.4 Å high. It was cut from the fcc crystal (a = 3.926 Å in r²SCAN+rVV10), with close-packed rows along x, and its lowest 32 atoms are held. The clean slab was relaxed in each semilocal method, also from one random shake, which found nothing lower by over 0.02 eV. No other reconstruction was tried, whatever the real face does.", "method": {"r²SCAN+rVV10": "Plane-wave PAW in the DFT code, with a cutoff of 570 eV (the middle of a smooth one), 3 × 3 k-points centred on Γ, Gaussian smearing of 0.15 eV extrapolated to zero, and a dipole correction. Sites and saddles were run without spin, unless a test of each found a lower magnetic state. Each site and saddle is converged to 0.03 eV/Å on DFT's own forces, and each saddle's DFT curvature along its path is negative or nearly zero, unless a doubt says otherwise. Forces had an SCF tolerance of 1e-6 eV an atom, which is looser than the default. Each energy had the default, and the program's search for lower electronic states.", "PBEsol": "Converged in the same way at its own lattice constant (-0.2%), with a cutoff of 420 eV. Its points began at r²SCAN+rVV10's, and it had no search of its own for other sites or paths.", "RPBE": "Converged in the same way at its own lattice constant (+1.7%), with a cutoff of 420 eV. Its points began at r²SCAN+rVV10's, and it had no search of its own for other sites or paths.", "search": "The learned potential PET-MAD-S v1.6.0 and then PET-OMAD-S v1.0.0, corrected to this case's 19 r²SCAN+rVV10 points, proposed the structures. From 5 unlike places it found 1 site and traced 1 path between sites, and 2 exchanges with one surface atom, of which DFT followed the lowest if it came within about 0.6 eV of the hops. Every energy here is DFT's, but which sites a saddle joins, and the stability of each point in other directions, rest on that corrected potential.", "left_out": "The energies have no zero-point or thermal part, and no spin–orbit coupling. The cell is neutral, and the surface has no defects but those named."}, "known_errors": ["Against 87 measured barriers on flat faces, mostly of metals, r²SCAN+rVV10's median error is 26% (0.08 eV), more often too high than too low, which misses our mark of 20%. Between cases that share an adatom or a substrate and differ by over 0.1 eV, it has the right order in 169 of 186 pairs, with a mean error of 47% of the mean difference. The measurements have errors too, and those of different laboratories sometimes differ severalfold. On the 67 that all three have, the median errors are 25% in r²SCAN+rVV10, 26% in PBEsol and 19% in RPBE.", "Against 26 measured adsorption energies of metal atoms, nearly all on metals, r²SCAN+rVV10's median error is 26% (0.53 eV; always guessing the measured median gives 15%), and it binds too strongly in 21. That misses our mark of 10%.", "A harder search from other starts, begun on another potential, was made for 24 random cases of this sort. It changed none of 31 barriers by over 0.03 eV, and 2 more had a value in only one of the searches. Rearranged structures are only met by chance, and it met one over 0.1 eV below the usual search's lowest in 1 of those cases. In one its lowest site was 1.6 eV (20%) higher.", "In 15 random cases on flat metals, two more layers with a finer k-mesh and more vacuum changed barriers by a mean of 0.01 eV (2% of their mean size) and at most 0.03 eV, and adsorption energies by a mean of 0.04 eV (1% or less of their mean size) and at most 0.14 eV. In 1 case the larger cell gave no barrier. In one more the two cells' lowest sites were unlike structures, 2.8 eV apart.", "In 11 random cases on flat metals, a wider cell changed barriers by a mean of 0.01 eV (3% of their mean size) and at most 0.07 eV, and adsorption energies by a mean of 0.04 eV (1% of their mean size) and at most 0.11 eV. In one more the two cells' lowest sites were unlike structures, 1.1 eV apart."], "meanings": "An adsorption energy is from the clean slab and the free atom, and is negative where the atom binds. A barrier for hopping is the highest saddle on the lowest route that was found from the adatom's lowest site to a copy of it, less that site's energy. A structure counts as rearranged, and not as a site, if an atom of the slab has left its place, or if the adatom lies over 2 Å below where it would touch the slab from above (by covalent radii). In an exchange the adatom takes a surface atom's place, and that atom becomes the adatom. Its barrier also counts from the lowest site.", "doubts": ["Some of these results are doubtful; see the notes after them."], "energies_eV": {"barrier for hopping, in the easiest direction": {"r²SCAN+rVV10": 2.212, "PBEsol": 2.087, "RPBE": 2.017}, "barrier for exchange with a surface atom": {"r²SCAN+rVV10": 0.15, "PBEsol": 0.266}, "adsorption energy": {"r²SCAN+rVV10": -9.808, "PBEsol": -10.207, "RPBE": -8.714}, "energy after an exchange, from the adatom's lowest site": {"r²SCAN+rVV10": -0.924}, "adsorption energy in the rearranged structure": {"r²SCAN+rVV10": -10.732}}, "not_found": ["The barrier for exchange with a surface atom isn't given in RPBE, as it only repeated the leading method's site, and has a lower one of its own."], "agreement_between_methods": ["The barrier for hopping spans 0.195 eV among these 3 methods, or 9% of their mean size.", "The adsorption energy spans 1.493 eV among these 3 methods, or 16% of their mean size.", "Of the easiest hop and exchange, exchange is lower in r²SCAN+rVV10 and PBEsol.", "They agree on the sign of each energy that more than one of them gives."], "rates_per_second": {"about": "At 25, 100, 250 and 400 °C, for crossing one copy of that saddle from the site that its barrier counts from, by transition-state theory with no tunnelling or recrossing. Every method takes r²SCAN+rVV10's prefactors, which treat the adatom alone, on a held slab, as a quantum harmonic oscillator. The prefactors haven't been checked against measurements, and an error of 0.1 eV in a barrier changes a rate 49-fold at 25 °C and 5.6-fold at 400 °C.", "hopping, in the easiest direction": {"prefactor": "2.7e12, 2.7e12, 2.7e12, 2.7e12 (from vibrations of 3.9, 3.9 and 4.9 THz at the site, and 4.8 and 5.7 THz across the saddle)", "r²SCAN+rVV10": "1.1e-25, 3.6e-18, 1.3e-9, 7.4e-5", "PBEsol": "1.4e-23, 1.7e-16, 2.1e-8, 6.4e-4", "RPBE": "2.2e-22, 1.5e-15, 1.0e-7, 2.1e-3", "fastest_over_slowest": "2.0e3, 4.3e2, 76, 29"}, "exchange with a surface atom": {"prefactor": "2.7e12, 2.7e12, 2.7e12, 2.7e12 (assumed to be that for hopping in the easiest direction, so these rates may be tenfold off or more)", "note": "The barrier is under 3 kT from 400 °C in r²SCAN+rVV10. The motion is then no longer by separate hops, and the rate is only a scale.", "r²SCAN+rVV10": "7.8e9, 2.5e10, 9.7e10, 2.0e11", "PBEsol": "8.6e7, 6.9e8, 7.4e9, 2.7e10", "fastest_over_slowest": "91, 37, 13, 7.4"}}, "routes_in_r²SCAN+rVV10": {"barrier for hopping, in the easiest direction": "Routes of this height span the whole plane. On the corrected potential one of them has 1 move, of 2.8 Å, and advances by (0.0, 2.8) Å.", "barrier for exchange with a surface atom": "On the corrected potential the Pt atom that is pushed out ends 3.8 Å from where the adatom was."}, "sites_and_saddles_in_r²SCAN+rVV10": {"lowest site": {"place": "a fourfold hollow", "nearest_neighbours_A": "3 Pt at 2.44, 1 Pt at 2.45", "height_over_the_clean_slab's_outermost_atom_A": 1.5, "most_displaced_atom_of_the_slab": "Pt, by 0.22 Å", "adatom's_Bader_charge_e": 1.55, "adatom's_Hirshfeld_moment_muB": 0.0, "change_in_the_work_function_eV": -0.91, "atoms_around_the_adatom_A": "Ta 0.00 0.00 0.00; Pt -1.46 -1.46 -1.31; Pt -1.46 1.47 -1.31; Pt 1.47 -1.46 -1.30; Pt 1.47 1.46 -1.30; Pt 0.01 0.00 -3.35"}, "saddle of the hop": {"energy_over_the_lowest_site_eV": 2.212, "place": "a bridge", "nearest_neighbours_A": "2 Pt at 2.29", "height_over_the_clean_slab's_outermost_atom_A": 1.64, "most_displaced_atom_of_the_slab": "Pt, by 0.24 Å", "adatom's_Bader_charge_e": 1.35, "adatom's_Hirshfeld_moment_muB": 0.0, "change_in_the_work_function_eV": -0.93, "adatom's_rough_share_of_the_motion_along_the_path": 0.88, "atoms_around_the_adatom_A": "Ta 0.00 0.00 0.00; Pt -1.63 0.00 -1.61; Pt 1.63 0.00 -1.61; Pt -1.39 -2.74 -1.53; Pt 1.39 2.74 -1.53; Pt 1.39 -2.74 -1.53; Pt -1.39 2.74 -1.53; Pt 0.00 -1.36 -3.50; Pt 0.00 1.36 -3.50"}, "saddle of the exchange": {"energy_over_the_lowest_site_eV": 0.15, "nearest_neighbours_A": "1 Pt at 2.40, 2 Pt at 2.44, 1 Pt at 2.56, 1 Pt at 2.60", "height_over_the_clean_slab's_outermost_atom_A": 0.96, "most_displaced_atom_of_the_slab": "Pt, by 1.10 Å, with its neighbours 1 Ta at 2.40, 2 Pt at 2.55 Å", "adatom's_Bader_charge_e": 1.64, "adatom's_Hirshfeld_moment_muB": 0.0, "change_in_the_work_function_eV": -0.32, "adatom's_rough_share_of_the_motion_along_the_path": 0.24, "atoms_around_the_adatom_A": "Ta 0.00 0.00 0.00; Pt -1.69 -1.69 -0.20; Pt -1.39 1.87 -0.74; Pt 1.87 -1.39 -0.74; Pt 1.72 1.72 -0.78; Pt 0.20 0.20 -2.58; Pt -2.47 0.26 -2.75; Pt 0.26 -2.47 -2.75; Pt 0.24 2.96 -2.83; Pt 2.96 0.24 -2.83"}, "end of the exchange": {"energy_over_the_lowest_site_eV": -0.924, "nearest_neighbours_A": "1 Pt at 2.49, 2 Pt at 2.66, 3 Pt at 2.69, 1 Pt at 2.74, 2 Pt at 2.89", "height_over_the_clean_slab's_outermost_atom_A": 0.04, "most_displaced_atom_of_the_slab": "Pt, by 2.51 Å, with its neighbours 1 Ta at 2.49, 2 Pt at 2.65 Å", "place": "in the place of the atom that it pushed out", "adatom's_Bader_charge_e": 1.87, "adatom's_Hirshfeld_moment_muB": 0.0, "change_in_the_work_function_eV": -0.32, "atoms_around_the_adatom_A": "Ta 0.00 0.00 0.00; Pt -1.31 -1.31 1.66; Pt -0.01 2.66 0.02; Pt 2.66 -0.01 0.02; Pt -1.38 -1.38 -1.85; Pt -1.38 1.34 -1.89; Pt 1.34 -1.38 -1.89; Pt 1.36 1.36 -1.94; Pt -2.89 0.06 0.03; Pt 0.06 -2.89 0.03; Pt 2.77 2.77 -0.02; Pt -0.02 -0.02 -3.91; Pt -2.80 2.80 -0.01; Pt 2.80 -2.80 -0.01; Pt -2.83 -2.83 0.01"}}, "clean_surface": {"work_function_eV": {"r²SCAN+rVV10": 5.83, "PBEsol": 5.8, "RPBE": 5.51}, "top_layer's_d_band_centre_from_the_Fermi_level_eV": {"r²SCAN+rVV10": {"Pt": -2.22}}}, "free_atom": {"moment_muB": {"r²SCAN+rVV10": 3.0, "PBEsol": 3.0, "RPBE": 3.0}}, "notes_on_the_results": {"doubts": ["The search met a structure in which the atom has gone beneath the surface, or displaced or reacted with its atoms, and which is 0.92 eV lower in r²SCAN+rVV10. So any barriers are those of a metastable adatom. In r²SCAN+rVV10 that structure is the exchange's end."]}, "run_times": ["r²SCAN+rVV10 relaxation of a bulk metal in the DFT code (1 atoms): 10 s on 8 vCPUs (AMD EPYC).", "r²SCAN+rVV10 relaxation of a clean slab (80 atoms): 942 s on 16 vCPUs (AMD EPYC).", "search for sites and paths on the learned potential PET-MAD-S v1.6.0 (81 atoms): 464 s on 8 vCPUs (AMD EPYC).", "r²SCAN+rVV10 single points that steer the search in the DFT code, 4 runs (81 atoms): 14 to 28 s each on one H100.", "search for sites and paths on the learned potential PET-OMAD-S v1.0.0, corrected to the DFT points so far, 3 runs (81 atoms): 109 to 225 s each on 8 vCPUs (AMD EPYC, Intel Xeon).", "r²SCAN+rVV10 points that settle a minimum, and its search for lower states, in the DFT code, 2 runs (81 atoms): 63 to 74 s each on one H100.", "r²SCAN+rVV10 points that settle a saddle, and its search for lower states, in the DFT code, 2 runs (81 atoms): 70 to 79 s each on one H100.", "r²SCAN+rVV10 single point of a clean slab, with the search for lower states, in the DFT code (80 atoms): 872 s on 16 vCPUs (AMD EPYC).", "r²SCAN+rVV10 states of a free atom in the DFT code (1 atoms): 64 s on 8 vCPUs (AMD EPYC).", "r²SCAN+rVV10 single points for the adatom's vibrations in the DFT code, 2 runs (81 atoms): 30 to 36 s each on one H100.", "PBEsol relaxation of a bulk metal in the DFT code (1 atoms): 7 s on 8 vCPUs (AMD EPYC).", "PBEsol relaxation of a clean slab, 2 runs (80 atoms): 21 to 359 s each on 16 vCPUs (AMD EPYC).", "PBEsol single point of a clean slab, with the search for lower states, in the DFT code (80 atoms): 288 s on 16 vCPUs (AMD EPYC).", "PBEsol states of a free atom in the DFT code (1 atoms): 16 s on 8 vCPUs (AMD EPYC).", "PBEsol points that settle a minimum, and its search for lower states, in the DFT code (81 atoms): 55 s on one H100.", "PBEsol points that settle a saddle, and its search for lower states, in the DFT code, 2 runs (81 atoms): 30 to 54 s each on one H100.", "RPBE relaxation of a bulk metal in the DFT code (1 atoms): 8 s on 8 vCPUs (AMD EPYC).", "RPBE relaxation of a clean slab, 2 runs (80 atoms): 20 to 306 s each on 16 vCPUs (AMD EPYC).", "RPBE single point of a clean slab, with the search for lower states, in the DFT code (80 atoms): 298 s on 16 vCPUs (AMD EPYC).", "RPBE states of a free atom in the DFT code (1 atoms): 17 s on 8 vCPUs (AMD EPYC).", "RPBE points that settle a minimum, and its search for lower states, in the DFT code (81 atoms): 63 s on one H100.", "RPBE points that settle a saddle, and its search for lower states, in the DFT code, 2 runs (81 atoms): 37 to 43 s each on one H100."]}